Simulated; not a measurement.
{"formula": "V3Au", "space_group": "Pm-3n", "property": "lattice thermal conductivity", "of": {"temperature_K": 600}, "method": {"name": "the phonons' Boltzmann equation with three-phonon, four-phonon and isotope scattering but none by electrons or spins, and wave-like tunnelling between branches, on forces from r²SCAN", "program": "The DFT code, phono3py 4.13 and FourPhonon 1.3, with our own scripts for the force constants", "known_error": "In our test on six metals, against the lattice's part in published calculations that have the electrons' scattering, three came within 15% and three were about 2 to 4 times too high, and four carbides and nitrides that we checked for their high values were 4 to 9 times too high."}, "notes": ["The conductivity is a mean over directions, for the perfect lattice as it is at 0 K, whether or not that survives to this temperature.", "The force constants were fitted to the forces in 60 randomly displaced supercells, without the long-range forces of Born charges, which need a gap.", "In r²SCAN the crystal has no gap, or one of under 0.1 eV. Heat that electrons carry, which is most of a good metal's, is left out, and so is their scattering of phonons. In our test, InAs, InSb and black phosphorus, whose calculated gaps are under 0.1 eV, came within 13% of their measured conductivities. Cu, TiC and θ-TaN came within 15% of the lattice's part in published calculations that have that scattering, but W was 4 times as high. Al was about 2 to 3.5 times as high as published even without it.", "The strongest bonds set the cubic forces' share, which says little of a loosely held atom.", "The carriers' medians are weighted by the heat that each mode carries, and that of the free path needn't be the product of the other two. These medians follow whichever modes still carry the heat, so more scattering can raise them.", "Branches are counted from the lowest at each wavevector.", "The phonons' mesh has 1,331 wavevectors, and a listed mode's share of the heat is that of all its equivalent wavevectors together. The modes nearest Γ also stand for the longer waves that the mesh misses, so their shares, and those of the lowest frequencies, depend on the mesh.", "Tunnelling between branches is in the conductivity, and is left out of the shares of the heat and of the medians. Tunnelling isn't calculated again for any figure in grains, with one isotope or without four-phonon scattering.", "The grains' walls are taken to scatter every phonon.", "The heat capacity and the diffusivity too are the vibrations' alone.", "The supercells' electrons are smeared by 0.2 eV, which weakens any anomaly that comes from the Fermi surface.", "Wavevectors q are in the reciprocal axes of the conventional cell.", "The values leave out spin–orbit coupling.", "The remaining notes are on the crystal's structure and ground state.", "r²SCAN can give a metal moments that are too large, or that the real one lacks, and can choose the wrong order."], "caution": "Some of these results are doubtful; see the notes after them.", "structure": {"cell": {"a": 4.884}, "sites": [["V", "6c", 0.25, 0, 0.5], ["Au", "2a", 0, 0, 0]], "relaxed_in": "r²SCAN", "starting_structure": "a calculated one from the Materials Project"}, "values": {"conductivity_W_per_m_K": 13, "isotopically_pure_conductivity_W_per_m_K": 13, "conductivity_in_100_nm_grains_W_per_m_K": 8.5, "lattice_thermal_diffusivity_mm2_per_s": 4.5, "isochoric_heat_capacity_MJ_per_m3_K": 2.79, "heat_carriers": {"median_free_path_nm": 26, "median_speed_km_per_s": 2.1, "median_lifetime_ps": 12, "percent_of_heat_capacity_that_carries_half_the_heat": 3.3}, "frequency_below_which_heat_is_carried_cm-1": {"50%": 79, "90%": 215}, "percent_of_heat_by_frequency_cm-1": {"0 to 25": 11, "25 to 50": 16, "50 to 75": 20, "75 to 100": 22, "100 to 125": 5, "125 to 150": 0, "150 to 175": 4, "175 to 200": 8, "200 to 225": 6, "225 to 250": 6, "over 250": 2}, "percent_of_heat_by_branch": {"1": 25, "2": 19, "3": 21, "4": 4, "5": 5, "6": 2, "7 to 24": 25}, "modes_that_carry_the_most_heat": [{"branch": 1, "at": "q = (1/11, 0, 0)", "equivalent_wavevectors": 6, "frequency_cm-1": 16, "speed_km_per_s": 2.5, "lifetime_ps": 260, "percent_of_heat": 4.0}, {"branch": 2, "at": "q = (1/11, 0, 0)", "equivalent_wavevectors": 6, "frequency_cm-1": 16, "speed_km_per_s": 2.5, "lifetime_ps": 260, "percent_of_heat": 4.0}, {"branch": 3, "at": "q = (1/11, 1/11, 0)", "equivalent_wavevectors": 12, "frequency_cm-1": 44, "speed_km_per_s": 4.7, "lifetime_ps": 39, "percent_of_heat": 3.7}, {"branch": 1, "at": "q = (1/11, 1/11, 0)", "equivalent_wavevectors": 12, "frequency_cm-1": 22, "speed_km_per_s": 2.4, "lifetime_ps": 140, "percent_of_heat": 3.4}, {"branch": 3, "at": "q = (1/11, 1/11, 1/11)", "equivalent_wavevectors": 8, "frequency_cm-1": 51, "speed_km_per_s": 4.3, "lifetime_ps": 62, "percent_of_heat": 2.8}, {"branch": 3, "at": "q = (1/11, 0, 0)", "equivalent_wavevectors": 6, "frequency_cm-1": 35, "speed_km_per_s": 5.4, "lifetime_ps": 28, "percent_of_heat": 2.0}, {"branch": 3, "at": "q = (2/11, 1/11, 0)", "equivalent_wavevectors": 24, "frequency_cm-1": 70, "speed_km_per_s": 4.4, "lifetime_ps": 14, "percent_of_heat": 1.9}, {"branch": 1, "at": "q = (2/11, 1/11, 0)", "equivalent_wavevectors": 24, "frequency_cm-1": 34, "speed_km_per_s": 2.2, "lifetime_ps": 55, "percent_of_heat": 1.9}], "heat_capacity_weighted_anharmonic_linewidth_percent_of_frequency": 0.56, "cubic_forces_at_classical_thermal_displacements_percent_of_harmonic": 19, "four_phonon_percent_of_heat_carrying_phonons_scattering": 7, "tunnelling_percent_of_conductivity": 3}, "ground_state": {"method": "r²SCAN", "program": "dft", "energy_above_hull_meV_per_atom": 0, "magnetic_order": "antiferromagnetic"}, "notes_on_the_results": {"notes": ["Its phonons live so long that scattering by electrons, which is left out, may well dominate. So the conductivity may be several times too high, and fall too fast with temperature.", "The forces are those of its antiferromagnetic order at 0 K. Its spins then have less symmetry than the crystal, so the fit averages the force constants over their domains, and misses the harmonic forces by 6.9%. Heat that the spins carry is left out, and so is their scattering of phonons.", "The conductivity would be 9% higher without four-phonon scattering, and 2% lower in the relaxation-time approximation.", "Our own correction for the longest sound waves, which phono3py's mesh samples poorly, gives 8% of the conductivity.", "A separate calculation of its harmonic spectrum, by frozen waves, found no imaginary mode at its own wavevectors.", "The remaining notes are on the crystal's structure and ground state.", "In its magnetic order, a distortion strains the crystal by up to 0.6%, which is averaged out in the structure that is given."]}, "run_times": {"this_property": ["Drawing of randomly displaced supercells: 1 s on 4 vCPUs (AMD EPYC).", "r²SCAN single point, 66 runs (spin-polarised): from 62 s (24 atoms, 48 k-points) to 10 min (40 atoms, 80 k-points) on 16 vCPUs, summing to 4.1 h.", "phono3py and FourPhonon, phonon Boltzmann transport with three-phonon scattering and randomly sampled four-phonon processes, after a fit of force constants to given forces (8 atoms, 1,331 three-phonon q-points): 55 s on 16 vCPUs (Intel Xeon).", "Together these used 65 vCPU-hours."]}}